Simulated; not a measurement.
{"formula": "Zr5IrZn4", "space_group": "P4/mmm", "property": "relaxed structure and formation energy", "method": {"name": "r²SCAN", "program": "dft", "known_error": "On alloys and other crystals with few anions or none in our tests, it missed measured formation enthalpies by 0.05 eV per atom and volumes by 1.5% on average. Its competing phases and elements may have used any of our builds. Put on one zero, their energies agreed within 0.13 meV per atom in nine of ten, but about one magnetic run in fifty ended in another state."}, "notes": ["A learned potential took the relaxation's first steps, and DFT finished it. No distortion of lower symmetry was looked for, except any that an order of spins or orbitals brings, so the crystal may be unstable against one.", "The values with spin–orbit coupling rest on a further run, with no atom moved. All the others leave it out.", "The hull is built from a list of measured and predicted phases of these elements, in the same method. Most of those were relaxed by a learned potential and then loosely by DFT, which in a few left the potential's cell as it was.", "In our tests the cohesive energies of 22 transition metals missed by 0.4 eV per atom on average, and a compound carries its elements' errors in proportion.", "The states at the Fermi level are averaged over about 0.1 eV.", "A label such as Zr1 counts that element's sites, in the structure's order.", "The formation energy is relative to ω-Zr (lower in r²SCAN than its usual form), fcc Ir and hcp Zn.", "Our list of phases has no other structure of this formula, so none was compared."], "values": {"formation_energy_eV_per_atom": -0.434, "energy_above_hull_meV_per_atom": 37, "cohesive_energy_eV_per_atom": 4.58, "band_gap_eV": 0.0, "states_at_fermi_level_per_eV_per_atom": 0.41, "unenhanced_sommerfeld_coefficient_mJ_per_K2_per_mol_of_atoms": 0.97, "density_g_per_cm3": 8.28, "volume_Å3_per_atom": 18.24, "magnetic_order": "none", "formation_energy_with_spin_orbit_eV_per_atom": -0.433, "band_gap_with_spin_orbit_eV": 0.0, "states_at_fermi_level_with_spin_orbit_per_eV_per_atom": 0.41, "dimensions_of_bonding": 3, "is_polar": false, "nearest_neighbours_Å": {"Zr–Ir": 2.84, "Zr–Zn": 2.87}, "neighbours": {"Zr1": "8 Zn at 2.88 Å and 6 Zr (2 at 3.30 and 4 at 3.34 Å)", "Zr2": "8 Zn (4 at 2.87 and 4 at 2.89 Å) and 6 Zr (2 at 3.30 and 4 at 3.34 Å)", "Zr3": "4 Ir at 2.84 Å, 4 Zn at 2.89 Å and 6 Zr (1 at 3.16, 1 at 3.30 and 4 at 3.34 Å)", "Ir": "8 Zr at 2.84 Å, 2 Zn at 3.25 Å and 4 Ir at 3.34 Å", "Zn1": "8 Zr (4 at 2.88 and 4 at 2.89 Å) and 6 Zn (2 at 3.29 and 4 at 3.34 Å)", "Zn2": "8 Zr (4 at 2.87 and 4 at 2.89 Å), 1 Ir at 3.25 Å and 5 Zn (1 at 3.29 and 4 at 3.34 Å)"}, "lowest_mixture_of_other_formulas": [{"formula": "ZrZn", "space_group": "Pm-3m", "share_of_atoms": 0.6, "formation_energy_eV_per_atom": -0.322, "structure_is_from": "the Materials Project"}, {"formula": "Zr2IrZn", "space_group": "P2_1/m", "share_of_atoms": 0.4, "formation_energy_eV_per_atom": -0.693, "structure_is_from": "Alexandria"}], "energy_above_that_mixture_meV_per_atom": 37}, "structure": {"cell": {"a": 3.338, "c": 16.373}, "sites": [["Zr", "1a", 0, 0, 0], ["Zr", "2g", 0, 0, 0.2018], ["Zr", "2g", 0, 0, 0.4035], ["Ir", "1d", 0.5, 0.5, 0.5], ["Zn", "2h", 0.5, 0.5, 0.1004], ["Zn", "2h", 0.5, 0.5, 0.3016]], "relaxed_in": "r²SCAN", "before_relaxation": {"source": "a calculated one from the Alexandria database", "space_group": "P4/mmm", "cell": {"a": 3.355, "c": 16.495}, "sites": [["Zr", "1a", 0, 0, 0], ["Zr", "2g", 0, 0, 0.2013], ["Zr", "2g", 0, 0, 0.4032], ["Ir", "1d", 0.5, 0.5, 0.5], ["Zn", "2h", 0.5, 0.5, 0.1003], ["Zn", "2h", 0.5, 0.5, 0.3009]]}}, "notes_on_the_results": {"notes": ["No lower state came from starting with parallel or opposed spins."]}, "run_times": {"relaxation_and_ground_state": ["The learned potential PET-MAD, first guess at the structure, which DFT may not use (10 atoms): 13 s on 4 vCPUs (Intel Xeon).", "r²SCAN single point, 6 runs (10 atoms): from 15 s (256 k-points, light settings) to 26 s (256 k-points, spin-polarised, light settings) on 4 vCPUs (AMD EPYC), summing to 2.1 min.", "r²SCAN single point, 4 runs (20 atoms, 128 k-points, spin-polarised, light settings): 15 to 17 s each on 16 vCPUs (AMD EPYC), summing to 63 s.", "r²SCAN relaxation (10 atoms, 256 k-points, 5 steps): 12 s on 16 vCPUs (AMD EPYC).", "r²SCAN single point with band energies (10 atoms, 288 k-points, bands at 141 k-points): 9 s on 16 vCPUs (AMD EPYC).", "r²SCAN single point with density of states (10 atoms, 98 k-points, 784-point k-mesh for the density of states): 19 s on 4 vCPUs (AMD EPYC).", "r²SCAN+SOC single point with density of states (10 atoms, 98 k-points, 784-point k-mesh for the density of states): 19 s on 16 vCPUs (AMD EPYC).", "Together these used 38 vCPU-minutes."]}}